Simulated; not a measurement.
{"material": "amorphous SiO₂/largely crystalline HfO₂ with an oxide layer of 50% Al and 50% Zr", "family": "dipole layers between amorphous silica and largely crystalline hafnia", "design": {"dopant": "Al", "codopant": "Zr", "share": 50}, "added_cations_1e14_per_cm2": {"Al": 3.63, "Zr": 3.63}, "method": "Learned potentials made this structure. NEP89 quenched the two films, and PET-MAD relaxed them, and then, with every mass set to 25 u, melted the middle of the stack at 5000 K, held it at 3200 K for 4.5 ps, cooled it to 1400 K in 9 ps and then to 100 K, and relaxed it. r²SCAN at 500 eV (PAW, Γ point, dipole correction) then relaxed it for up to 12 steps, towards 0.12 eV/Å. Atoms tagged 0 stayed where the potentials put them, and those tagged 2 moved as one body. The undoped stacks' and crystalline oxides' values were calculated beforehand in the DFT code, with the same PAW files. A threshold shift is the vacuum step of a blank, which is the same stack with a layer of HfO₂, less this stack's.", "check_against_measurements": "This method missed its check: for six elements, differences between mean shifts were 0.32 V off, where 0.25 was allowed and predicting no change gives 0.44. That supports a large change's direction, and not its size. The other quantities are unchecked. Measured with Al alone, in other stacks: +40 mV for each 10¹⁴/cm² (Suarez-Segovia et al., IEEE Electron Device Letters), and +0.12 V for 0.56 nm of its oxide (Zheng et al., IEEE Transactions on Electron Devices, 2022). No measured shift was compared for Zr.", "limits": "There is no silicon channel, gate metal or fixed charge, and the layer was put at the interface by hand. The potentials have no explicit long-range electrostatics. PET-MAD's energies favour large dipoles more than r²SCAN's do, so it probably exaggerates differences between layers. The slab's free faces can set its gap. The melt's height is fixed by an assumed volume for each oxide, which the added thickness mostly repeats.", "note": "This is one small glass. Its step scatters from glass to glass by 0.6 to 1.2 V, depending on the layer, so only the mean of many is a prediction. A state's shares are as the DFT code divides it among the atoms, and another division would give other shares.", "zero_of_the_shifts": "The blank only adds HfO₂ to HfO₂, which should shift nothing, yet its vacuum step lies 0.26 ± 0.05 V from that of the stack with no layer, for an unknown cause. So the zero of these shifts is unsure by about that much, and those from the blank were mostly more negative than the measured ones.", "threshold_shift_of_all_cells_V": {"mean": 0.092, "standard_error": 0.076, "cells": 128, "mean_from_the_stack_with_no_layer": 0.357}, "r2SCAN": {"vacuum_step_hafnia_less_silica_eV": -2.037, "slab_gap_eV": 3.949, "highest_filled_state_shares": {"Si": 0.0, "O": 0.94, "Hf": 0.05, "Zr": 0.0, "Al": 0.0}, "lowest_empty_state_shares": {"Si": 0.0, "O": 0.35, "Hf": 0.2, "Zr": 0.44, "Al": 0.02}, "threshold_shift_V": 0.343, "largest_force_left_eV_per_angstrom": 0.085, "dopants": {"Al": {"effective_coordination_number": 4.17, "oxygen_bond_angstrom": 1.807, "share_of_its_oxygens_on_Si": 0.27, "share_of_its_oxygens_on_Hf": 0.6}, "Zr": {"effective_coordination_number": 5.45, "oxygen_bond_angstrom": 2.103, "share_of_its_oxygens_on_Si": 0.37, "share_of_its_oxygens_on_Hf": 0.58}}, "Si_O_Si_bridges": 40, "oxygens_on_one_Si": 16, "O_O_bonds": 0}, "structure_from_the_learned_potentials": {"cell_angstrom": [10.5, 10.5, 29.0], "elements": "Si O O O O O Si O O O O O Si Si O Si O O O Si O O O Si O Si Si Si O O Si Si O Si Si Si O O O Si Si O Si O O Si O O O O O Si O Si O O O O Si O Si O Si O O O O O O O O O O O O O O O Hf Hf O O O O O Hf Hf Hf Hf O O O O O O O Hf O Hf Hf O Hf O Hf Hf O O O O O Hf O O O O O O Hf O O O Hf O O Hf Hf O Hf O O Hf O Hf Hf O Hf O O O O O O Hf Hf O O O Zr O Zr O O O Al O Zr O Zr Al Al Al O O O O O", "tags": "1101111100111111100001001000011101100010000010000010101010100010111001111112221212212121112122112122222122211121121221121211111222122122111222111111111111111111111111", "positions_angstrom": [[0.427, 2.149, 11.736], [4.012, 0.025, 14.939], [5.498, 1.942, 7.856], [5.488, 8.356, 14.208], [6.598, 3.672, 13.873], [4.032, 7.576, 9.964], [2.636, 6.888, 9.505], [1.155, 8.234, 12.557], [8.62, 5.064, 6.756], [3.021, 6.167, 8.062], [4.588, 3.244, 11.979], [10.121, 3.427, 12.366], [5.477, 7.91, 10.638], [6.178, 3.202, 12.382], [3.433, 6.911, 13.041], [2.369, 6.634, 16.593], [7.704, 7.566, 16.289], [2.45, 4.68, 5.853], [6.457, 4.384, 8.085], [3.416, 8.642, 6.317], [3.221, 0.674, 7.496], [8.128, 5.75, 9.398], [1.993, 8.897, 7.113], [6.089, 3.212, 7.034], [2.314, 5.062, 16.192], [8.752, 9.887, 7.378], [2.376, 6.126, 6.547], [6.188, 8.374, 7.868], [5.011, 3.895, 6.03], [3.826, 1.66, 9.967], [1.934, 6.795, 12.383], [3.493, 2.137, 11.488], [9.232, 0.253, 6.079], [7.58, 5.55, 10.925], [9.967, 4.966, 12.859], [0.744, 7.982, 7.64], [3.233, 3.182, 7.849], [9.786, 8.64, 7.551], [1.245, 7.7, 9.163], [7.53, 5.58, 7.872], [8.826, 3.444, 6.657], [0.48, 1.343, 7.696], [0.002, 1.269, 6.136], [3.533, 9.895, 5.287], [2.169, 6.172, 10.885], [3.462, 3.5, 6.249], [7.404, 2.807, 6.186], [4.726, 8.61, 7.25], [8.807, 0.345, 8.697], [3.287, 2.171, 5.342], [6.42, 9.555, 16.7], [3.953, 1.818, 8.398], [9.432, 4.951, 14.432], [2.821, 0.724, 5.89], [1.968, 2.653, 11.584], [9.991, 2.781, 5.73], [6.984, 4.067, 11.259], [9.069, 2.975, 8.199], [4.342, 7.14, 14.403], [6.768, 6.92, 7.45], [9.789, 1.638, 8.756], [0.836, 6.633, 6.709], [2.659, 0.448, 15.698], [7.237, 9.408, 7.204], [5.309, 9.071, 11.718], [10.327, 1.862, 10.252], [8.878, 5.738, 11.922], [3.229, 7.18, 5.636], [1.272, 0.677, 5.376], [6.36, 6.632, 11.173], [6.61, 1.583, 12.367], [6.318, 8.587, 9.438], [4.655, 2.487, 15.595], [4.784, 4.326, 17.51], [8.773, 1.718, 20.158], [10.017, 5.337, 23.664], [1.96, 5.342, 23.703], [7.528, 3.594, 21.895], [7.687, 5.183, 18.568], [0.812, 0.087, 23.284], [9.084, 3.556, 18.515], [10.055, 3.586, 21.707], [1.961, 8.836, 23.703], [7.073, 2.3, 16.645], [4.762, 5.348, 23.645], [5.492, 0.888, 16.422], [3.393, 8.841, 22.169], [0.269, 3.492, 19.637], [5.727, 4.121, 15.714], [3.532, 9.218, 19.931], [4.763, 1.848, 23.647], [0.836, 9.05, 19.485], [10.054, 7.088, 21.707], [4.803, 7.093, 21.687], [2.117, 3.305, 18.401], [1.964, 1.945, 15.731], [8.645, 5.344, 22.191], [3.657, 1.513, 19.965], [8.645, 1.844, 22.191], [0.813, 7.089, 23.286], [7.53, 7.096, 21.896], [6.053, 0.096, 23.279], [4.762, 8.846, 23.643], [4.5, 7.269, 19.398], [0.814, 3.588, 23.286], [2.274, 0.088, 21.885], [4.802, 3.592, 21.69], [5.669, 1.078, 18.564], [10.439, 3.237, 16.351], [3.838, 5.38, 20.034], [6.055, 3.595, 23.278], [0.832, 5.406, 19.637], [8.781, 8.713, 20.007], [7.202, 5.346, 23.708], [5.902, 9.016, 19.467], [2.277, 3.592, 21.889], [10.018, 8.845, 23.663], [5.102, 10.332, 13.159], [8.24, 0.05, 18.273], [1.964, 1.838, 23.703], [6.457, 3.678, 19.275], [6.055, 7.096, 23.276], [8.752, 5.592, 20.159], [0.392, 0.514, 17.794], [10.35, 7.107, 19.638], [7.493, 2.051, 18.613], [9.221, 10.062, 15.511], [3.394, 1.841, 22.171], [7.205, 1.848, 23.713], [7.526, 0.098, 21.897], [4.21, 3.62, 19.191], [7.202, 8.847, 23.709], [3.393, 5.343, 22.171], [7.417, 8.578, 18.208], [2.274, 7.091, 21.884], [8.644, 8.847, 22.19], [9.297, 7.808, 14.313], [0.89, 1.513, 19.981], [3.209, 0.247, 17.256], [4.801, 0.094, 21.69], [10.022, 1.838, 23.66], [10.053, 0.085, 21.704], [7.501, 8.995, 14.929], [9.789, 0.007, 19.566], [7.865, 4.813, 16.431], [6.296, 6.705, 18.626], [6.55, 0.402, 14.599], [10.423, 9.467, 13.545], [8.407, 9.97, 13.12], [9.435, 6.594, 15.884], [5.084, 5.8, 14.888], [0.776, 7.072, 16.582], [1.315, 10.185, 15.115], [8.879, 3.611, 15.501], [9.065, 6.9, 18.072], [2.157, 0.208, 19.081], [3.634, 0.84, 12.417], [10.396, 1.092, 15.961], [4.952, 10.497, 19.864], [1.734, 3.508, 16.654], [7.866, 1.117, 13.576], [0.247, 0.821, 12.66], [3.192, 7.53, 15.494], [8.916, 2.08, 14.617], [3.141, 7.054, 17.991], [0.901, 5.7, 13.023]]}, "structure_after_r2SCAN": {"cell_angstrom": [10.5, 10.5, 29.0], "elements": "Si O O O O O Si O O O O O Si Si O Si O O O Si O O O Si O Si Si Si O O Si Si O Si Si Si O O O Si Si O Si O O Si O O O O O Si O Si O O O O Si O Si O Si O O O O O O O O O O O O O O O Hf Hf O O O O O Hf Hf Hf Hf O O O O O O O Hf O Hf Hf O Hf O Hf Hf O O O O O Hf O O O O O O Hf O O O Hf O O Hf Hf O Hf O O Hf O Hf Hf O Hf O O O O O O Hf Hf O O O Zr O Zr O O O Al O Zr O Zr Al Al Al O O O O O", "tags": "1101111100111111100001001000011101100010000010000010101010100010111001111112221212212121112122112122222122211121121221121211111222122122111222111111111111111111111111", "positions_angstrom": [[0.325, 2.028, 11.766], [3.733, -0.232, 14.864], [5.498, 1.942, 7.856], [5.244, 8.133, 14.156], [6.515, 3.556, 13.818], [3.958, 7.48, 10.024], [2.579, 6.825, 9.504], [0.95, 8.057, 12.45], [8.62, 5.064, 6.756], [3.021, 6.167, 8.062], [4.462, 3.16, 12.032], [9.966, 3.274, 12.379], [5.424, 7.81, 10.621], [6.073, 3.089, 12.328], [3.241, 6.768, 12.958], [2.096, 6.397, 16.506], [7.438, 7.33, 16.164], [2.45, 4.68, 5.853], [6.457, 4.384, 8.085], [3.416, 8.642, 6.317], [3.221, 0.674, 7.496], [8.098, 5.716, 9.409], [1.993, 8.897, 7.113], [6.089, 3.212, 7.034], [2.026, 4.828, 16.11], [8.752, 9.887, 7.378], [2.376, 6.126, 6.547], [6.188, 8.374, 7.868], [5.011, 3.895, 6.03], [3.766, 1.68, 9.962], [1.756, 6.634, 12.299], [3.375, 2.073, 11.49], [9.232, 0.253, 6.079], [7.488, 5.448, 10.898], [9.833, 4.814, 12.84], [0.744, 7.982, 7.64], [3.233, 3.182, 7.849], [9.786, 8.64, 7.551], [1.231, 7.698, 9.163], [7.53, 5.58, 7.872], [8.826, 3.444, 6.657], [0.48, 1.343, 7.696], [0.002, 1.269, 6.136], [3.533, 9.895, 5.287], [2.03, 6.024, 10.804], [3.462, 3.5, 6.249], [7.404, 2.807, 6.186], [4.726, 8.61, 7.25], [8.807, 0.345, 8.697], [3.287, 2.171, 5.342], [6.157, 9.322, 16.575], [3.953, 1.818, 8.398], [9.276, 4.779, 14.398], [2.821, 0.724, 5.89], [1.854, 2.578, 11.647], [9.991, 2.781, 5.73], [6.853, 3.97, 11.196], [9.069, 2.975, 8.199], [4.103, 6.935, 14.346], [6.768, 6.92, 7.45], [9.789, 1.638, 8.756], [0.836, 6.633, 6.709], [2.384, 0.188, 15.622], [7.237, 9.408, 7.204], [5.268, 8.969, 11.696], [10.298, 1.804, 10.256], [8.758, 5.607, 11.92], [3.229, 7.18, 5.636], [1.272, 0.677, 5.376], [6.291, 6.538, 11.168], [6.467, 1.474, 12.289], [6.269, 8.52, 9.446], [4.452, 2.224, 15.364], [4.503, 3.987, 17.395], [8.461, 1.419, 20.054], [9.689, 5.034, 23.55], [1.632, 5.04, 23.59], [7.2, 3.292, 21.782], [7.378, 4.891, 18.457], [0.484, -0.215, 23.17], [8.767, 3.257, 18.419], [9.726, 3.284, 21.593], [1.633, 8.534, 23.59], [6.778, 2.023, 16.57], [4.434, 5.046, 23.531], [5.216, 0.64, 16.323], [3.064, 8.539, 22.055], [-0.047, 3.188, 19.523], [5.476, 3.875, 15.592], [3.211, 8.915, 19.832], [4.435, 1.546, 23.533], [0.509, 8.752, 19.395], [9.726, 6.786, 21.594], [4.475, 6.791, 21.573], [1.833, 3.027, 18.312], [1.714, 1.696, 15.659], [8.317, 5.042, 22.078], [3.337, 1.204, 19.86], [8.317, 1.542, 22.077], [0.484, 6.787, 23.172], [7.202, 6.794, 21.782], [5.725, -0.206, 23.165], [4.434, 8.544, 23.529], [4.215, 6.976, 19.302], [0.486, 3.286, 23.172], [1.946, -0.214, 21.772], [4.474, 3.289, 21.577], [5.353, 0.805, 18.474], [10.183, 2.998, 16.279], [3.55, 5.083, 19.923], [5.727, 3.293, 23.165], [0.496, 5.106, 19.533], [8.455, 8.411, 19.889], [6.874, 5.044, 23.594], [5.576, 8.737, 19.332], [1.949, 3.289, 21.775], [9.689, 8.542, 23.549], [4.861, 10.165, 13.121], [7.932, -0.236, 18.173], [1.636, 1.536, 23.589], [6.155, 3.39, 19.192], [5.727, 6.794, 23.162], [8.42, 5.308, 20.051], [0.093, 0.239, 17.701], [10.031, 6.816, 19.526], [7.182, 1.759, 18.515], [8.945, 9.866, 15.41], [3.066, 1.539, 22.058], [6.877, 1.545, 23.6], [7.198, -0.204, 21.783], [3.928, 3.326, 19.09], [6.874, 8.545, 23.595], [3.065, 5.041, 22.057], [7.099, 8.296, 18.087], [1.946, 6.789, 21.77], [8.316, 8.545, 22.076], [9.11, 7.61, 14.244], [0.577, 1.218, 19.892], [2.924, -0.014, 17.177], [4.473, -0.208, 21.576], [9.694, 1.536, 23.546], [9.725, -0.218, 21.59], [7.265, 8.765, 14.812], [9.472, -0.289, 19.455], [7.593, 4.547, 16.33], [5.989, 6.42, 18.495], [6.33, 0.184, 14.49], [10.195, 9.268, 13.436], [8.208, 9.766, 13.005], [9.194, 6.391, 15.818], [4.808, 5.572, 14.823], [0.516, 6.867, 16.559], [1.046, 9.929, 15.046], [8.652, 3.411, 15.379], [8.756, 6.604, 17.962], [1.834, -0.085, 18.983], [3.468, 0.707, 12.321], [10.134, 0.871, 15.868], [4.618, 10.201, 19.747], [1.47, 3.265, 16.57], [7.662, 0.898, 13.48], [0.098, 0.685, 12.658], [2.921, 7.299, 15.417], [8.675, 1.867, 14.542], [2.874, 6.785, 17.898], [0.771, 5.528, 12.979]]}, "run_times": ["melt and quench of 2 cells with the learned potential PET-MAD, 64 runs (166 atoms): 2,160 to 4,729 s each on 4 vCPUs (Intel Xeon).", "r²SCAN relaxation, 128 runs (166 atoms): 83 to 837 s each on 16 vCPUs (AMD EPYC, Intel Xeon).", "HSE06 single point, 4 runs (166 atoms): 379 to 714 s each on 16 vCPUs (AMD EPYC, Intel Xeon)."]}